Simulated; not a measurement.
{"series": "A free film of Hf0.5Zr0.5O2, about 1.5 nm thick, at its crystal's own lattice, bare", "what_changes": "the phase and its face", "about": "These values are gathered from the members' own records, and the series may have further members that aren't given here. A pair of members is compared in the methods that have both. The methods disagree on it if two put it in opposite orders, each by more than any stated margin, and it's otherwise too close to tell if one is within that margin. Signs are counted likewise. A percentage is null where the mean size is within the margin. Agreement between methods doesn't show that they're right.", "quantities": [{"quantity": "the mean surface energy of its two faces, in J/m²", "methods_and_checks": ["Single points, in VASP unless another code is named, on r²SCAN+rVV10 structures that the learned potential PET-MAD searched, at 0 K with static nuclei. One-shot HSE06 is HSE06's energy and levels on r²SCAN+rVV10's orbitals, without self-consistency. r²SCAN+rVV10's bare surface energies, as means over Wulff shapes, against 17 measured on oxides, nearly all by calorimetry on powders: 28% off on average (our mark is 25%), and 7 are too large in size; the changes between them are 79% off (mark 50%), and 37 of 49 go the right way. This missed our marks. The measurements disagree too: monoclinic ZrO2 has 3.45 J/m² by its heat of solution (Radha et al., 2009), and 1.93 by that of adsorbing water (Drazin and Castro, 2015). r²SCAN+rVV10's shifts of the outer atoms, against 18 from diffraction on TiO2, Al2O3, MgO and ZnO: 64% off on average (our mark is 40%), and 12 are too large in size; 16 of 18 have the right sign. This missed our marks. A search with twice the effort, from another seed, found a lower form, by over 0.02 J/m², in 0 of 40 bare films that keep their phase. The largest gain was 0.00 J/m², or 0% of their mean surface energy. The records give the forms so found, but a film with no such start may have missed as much."], "members": [{"member": "antipolar orthorhombic (Pbca), (001) with 6 layers (1.5 nm)", "note": "A film that we count as having left this phase is 0.16 J/m² lower in r²SCAN+rVV10. Any faces with which it leaves its phase are passed over, so its faces needn't be those that it has at other thicknesses. It was cut through a plane of cations, which left at least one face grooved or stepped, with its outer plane only partly filled. Its layers here are equal groups of cations in order of their heights as cut, and one may span two planes.", "r²SCAN+rVV10": 2.084, "r²SCAN": 1.81, "PBEsol": 1.662, "LDA": 1.907, "one-shot HSE06": 1.656}, {"member": "antipolar orthorhombic (Pbca), (010) with 6 layers (1.6 nm)", "note": "A film that we count as having left this phase is 0.06 J/m² lower in r²SCAN+rVV10.", "r²SCAN+rVV10": 2.09, "r²SCAN": 1.826, "PBEsol": 1.698, "LDA": 1.932, "one-shot HSE06": 1.659}, {"member": "antipolar orthorhombic (Pbca), (011) with 8 layers (1.5 nm)", "note": "It was cut through a plane of cations, which left at least one face grooved or stepped, with its outer plane only partly filled. Its layers here are equal groups of cations in order of their heights as cut, and one may span two planes.", "r²SCAN+rVV10": 1.897, "r²SCAN": 1.621, "PBEsol": 1.521, "LDA": 1.78, "one-shot HSE06": 1.476}, {"member": "antipolar orthorhombic (Pbca), (100) with 6 layers (1.5 nm)", "note": "A film that we count as having left this phase is 0.36 J/m² lower in r²SCAN+rVV10. Any faces with which it leaves its phase are passed over, so its faces needn't be those that it has at other thicknesses.", "r²SCAN+rVV10": 2.234, "r²SCAN": 1.985, "PBEsol": 1.83, "LDA": 2.051, "one-shot HSE06": 1.848, "HSE06": 1.843}, {"member": "antipolar orthorhombic (Pbca), (201) with 8 layers (1.4 nm)", "r²SCAN+rVV10": 1.877, "r²SCAN": 1.631, "PBEsol": 1.527, "LDA": 1.771, "one-shot HSE06": 1.519}, {"member": "antipolar orthorhombic (Pbca), (210) with 8 layers (1.4 nm)", "r²SCAN+rVV10": 1.964, "r²SCAN": 1.717, "PBEsol": 1.582, "LDA": 1.778, "one-shot HSE06": 1.577}, {"member": "antipolar orthorhombic (Pbca), (211) with 5 layers (1.5 nm)", "r²SCAN+rVV10": 1.558, "r²SCAN": 1.306, "PBEsol": 1.243, "LDA": 1.489, "one-shot HSE06": 1.192}, {"member": "monoclinic (P2₁/c), (-101) with 8 layers (1.6 nm)", "r²SCAN+rVV10": 1.726, "r²SCAN": 1.528, "PBEsol": 1.403, "LDA": 1.578, "one-shot HSE06": 1.414, "HSE06": 1.411}, {"member": "monoclinic (P2₁/c), (-111) with 5 layers (1.6 nm)", "r²SCAN+rVV10": 1.429, "r²SCAN": 1.196, "PBEsol": 1.127, "LDA": 1.342, "one-shot HSE06": 1.082}, {"member": "monoclinic (P2₁/c), (001) with 6 layers (1.6 nm)", "r²SCAN+rVV10": 1.924, "r²SCAN": 1.67, "PBEsol": 1.619, "LDA": 1.906, "one-shot HSE06": 1.543, "HSE06": 1.541, "PBEsol in Quantum ESPRESSO": 1.619}, {"member": "monoclinic (P2₁/c), (010) with 6 layers (1.6 nm)", "r²SCAN+rVV10": 1.688, "r²SCAN": 1.465, "PBEsol": 1.396, "LDA": 1.647, "one-shot HSE06": 1.356, "HSE06": 1.355}, {"member": "monoclinic (P2₁/c), (011) with 8 layers (1.5 nm)", "r²SCAN+rVV10": 1.888, "r²SCAN": 1.666, "PBEsol": 1.559, "LDA": 1.757, "one-shot HSE06": 1.547, "HSE06": 1.544}, {"member": "monoclinic (P2₁/c), (100) with 6 layers (1.5 nm)", "r²SCAN+rVV10": 2.064, "r²SCAN": 1.836, "PBEsol": 1.697, "LDA": 1.917, "one-shot HSE06": 1.718, "HSE06": 1.715}, {"member": "monoclinic (P2₁/c), (101) with 8 layers (1.3 nm)", "r²SCAN+rVV10": 2.008, "r²SCAN": 1.767, "PBEsol": 1.675, "LDA": 1.917, "one-shot HSE06": 1.629, "HSE06": 1.628}, {"member": "monoclinic (P2₁/c), (110) with 8 layers (1.4 nm)", "r²SCAN+rVV10": 1.804, "r²SCAN": 1.576, "PBEsol": 1.45, "LDA": 1.639, "one-shot HSE06": 1.443, "HSE06": 1.439}, {"member": "monoclinic (P2₁/c), (111) with 5 layers (1.4 nm)", "r²SCAN+rVV10": 1.643, "r²SCAN": 1.41, "PBEsol": 1.34, "LDA": 1.579, "one-shot HSE06": 1.294}, {"member": "non-polar orthorhombic (Pbcn), (001) with 6 layers (1.6 nm)", "r²SCAN+rVV10": 1.936, "r²SCAN": 1.717, "PBEsol": 1.596, "LDA": 1.802, "one-shot HSE06": 1.585, "HSE06": 1.581}, {"member": "non-polar orthorhombic (Pbcn), (010) with 6 layers (1.7 nm)", "note": "A film that we count as having left this phase is 0.08 J/m² lower in r²SCAN+rVV10.", "r²SCAN+rVV10": 1.626, "r²SCAN": 1.423, "PBEsol": 1.324, "LDA": 1.526, "one-shot HSE06": 1.328, "HSE06": 1.325}, {"member": "non-polar orthorhombic (Pbcn), (011) with 8 layers (1.5 nm)", "r²SCAN+rVV10": 1.944, "r²SCAN": 1.734, "PBEsol": 1.584, "LDA": 1.773, "one-shot HSE06": 1.603, "HSE06": 1.599}, {"member": "non-polar orthorhombic (Pbcn), (100) with 6 layers (1.5 nm)", "note": "A film that we count as having left this phase is 0.41 J/m² lower in r²SCAN+rVV10. Any faces with which it leaves its phase are passed over, so its faces needn't be those that it has at other thicknesses.", "r²SCAN+rVV10": 2.258, "r²SCAN": 2.035, "PBEsol": 1.859, "LDA": 2.059, "one-shot HSE06": 1.886, "HSE06": 1.88}, {"member": "non-polar orthorhombic (Pbcn), (101) with 8 layers (1.4 nm)", "note": "A film that we count as having left this phase is 0.20 J/m² lower in r²SCAN+rVV10. It narrowly fails our marks itself, but is counted as keeping its phase, since it has a thicker film's faces. Any faces with which it leaves its phase are passed over, so its faces needn't be those that it has at other thicknesses.", "r²SCAN+rVV10": 1.771, "r²SCAN": 1.58, "PBEsol": 1.426, "LDA": 1.598, "one-shot HSE06": 1.523, "HSE06": 1.516}, {"member": "non-polar orthorhombic (Pbcn), (110) with 4 layers (1.5 nm)", "r²SCAN+rVV10": 1.749, "r²SCAN": 1.547, "PBEsol": 1.408, "LDA": 1.565, "one-shot HSE06": 1.42, "HSE06": 1.417}, {"member": "non-polar orthorhombic (Pbcn), (111) with 5 layers (1.5 nm)", "note": "A film that we count as having left this phase is 0.29 J/m² lower in r²SCAN+rVV10. Any faces with which it leaves its phase are passed over, so its faces needn't be those that it has at other thicknesses.", "r²SCAN+rVV10": 1.613, "r²SCAN": 1.402, "PBEsol": 1.301, "LDA": 1.503, "one-shot HSE06": 1.288}, {"member": "polar orthorhombic (Pca2₁), (001) with 6 layers (1.5 nm)", "note": "It has left its phase, as it was cut, and its middle fits the monoclinic (P2₁/c) crystal."}, {"member": "polar orthorhombic (Pca2₁), (010) with 6 layers (1.5 nm)", "note": "A film that we count as having left this phase is 0.40 J/m² lower in r²SCAN+rVV10. Any faces with which it leaves its phase are passed over, so its faces needn't be those that it has at other thicknesses.", "r²SCAN+rVV10": 2.201, "r²SCAN": 1.961, "PBEsol": 1.805, "LDA": 2.024, "one-shot HSE06": 1.833, "HSE06": 1.829}, {"member": "polar orthorhombic (Pca2₁), (011) with 8 layers (1.4 nm)", "note": "A film that we count as having left this phase is 0.35 J/m² lower in r²SCAN+rVV10. Its faces have over 11 μC/cm² of uncancelled charge. Any faces with which it leaves its phase are passed over, so its faces needn't be those that it has at other thicknesses."}, {"member": "polar orthorhombic (Pca2₁), (100) with 6 layers (1.6 nm)", "note": "A film that we count as having left this phase is 0.04 J/m² lower in r²SCAN+rVV10.", "r²SCAN+rVV10": 1.874, "r²SCAN": 1.602, "PBEsol": 1.544, "LDA": 1.822, "one-shot HSE06": 1.452, "HSE06": 1.449}, {"member": "polar orthorhombic (Pca2₁), (101) with 8 layers (1.5 nm)", "note": "A film that we count as having left this phase is 0.21 J/m² lower in r²SCAN+rVV10. Its faces have over 11 μC/cm² of uncancelled charge. Any faces with which it leaves its phase are passed over, so its faces needn't be those that it has at other thicknesses."}, {"member": "polar orthorhombic (Pca2₁), (110) with 8 layers (1.5 nm)", "r²SCAN+rVV10": 1.963, "r²SCAN": 1.722, "PBEsol": 1.591, "LDA": 1.784, "one-shot HSE06": 1.592, "HSE06": 1.589}, {"member": "polar orthorhombic (Pca2₁), (111) with 5 layers (1.5 nm)", "note": "Its faces have over 11 μC/cm² of uncancelled charge."}, {"member": "tetragonal (P4₂/nmc), (001) with 6 layers (1.6 nm)", "note": "A film that we count as having left this phase is 0.13 J/m² lower in r²SCAN+rVV10. Any faces with which it leaves its phase are passed over, so its faces needn't be those that it has at other thicknesses.", "r²SCAN+rVV10": 1.702, "r²SCAN": 1.427, "PBEsol": 1.395, "LDA": 1.704, "one-shot HSE06": 1.298, "HSE06": 1.298}, {"member": "tetragonal (P4₂/nmc), (100) with 8 layers (1.4 nm)", "note": "A film that we count as having left this phase is 0.30 J/m² lower in r²SCAN+rVV10. Any faces with which it leaves its phase are passed over, so its faces needn't be those that it has at other thicknesses.", "r²SCAN+rVV10": 1.901, "r²SCAN": 1.646, "PBEsol": 1.55, "LDA": 1.832, "one-shot HSE06": 1.544, "HSE06": 1.543}, {"member": "tetragonal (P4₂/nmc), (101) with 5 layers (1.5 nm)", "note": "A film that we count as having left this phase is 0.03 J/m² lower in r²SCAN+rVV10.", "r²SCAN+rVV10": 1.507, "r²SCAN": 1.276, "PBEsol": 1.217, "LDA": 1.444, "one-shot HSE06": 1.18}, {"member": "tetragonal (P4₂/nmc), (110) with 6 layers (1.5 nm)", "note": "A film that we count as having left this phase is 0.64 J/m² lower in r²SCAN+rVV10. Any faces with which it leaves its phase are passed over, so its faces needn't be those that it has at other thicknesses.", "r²SCAN+rVV10": 2.193, "r²SCAN": 1.92, "PBEsol": 1.862, "LDA": 2.189, "one-shot HSE06": 1.813, "HSE06": 1.811}, {"member": "tetragonal (P4₂/nmc), (112) with 8 layers (1.4 nm)", "note": "It has left its phase, as it was cut, and its middle fits the polar orthorhombic (Pca2₁) crystal."}], "agreement": {"margin": 0.02, "all methods": {"on_each_member's_sign": {"agree": 30, "disagree": 0}, "on_each_pair's_order": {"agree": 355, "disagree": 33, "too_close_to_tell": 47}}, "r²SCAN against r²SCAN+rVV10": {"on_each_member's_sign": {"agree": 30, "disagree": 0}, "on_each_pair's_order": {"agree": 405, "disagree": 0, "too_close_to_tell": 30}, "mean_difference": -0.237, "mean_absolute_difference_as_percent_of_the_mean_size": 12.7, "mean_absolute_difference_in_changes_between_members_as_percent_of_their_mean_size": 11.2}, "PBEsol against r²SCAN+rVV10": {"on_each_member's_sign": {"agree": 30, "disagree": 0}, "on_each_pair's_order": {"agree": 400, "disagree": 4, "too_close_to_tell": 31}, "mean_difference": -0.344, "mean_absolute_difference_as_percent_of_the_mean_size": 18.4, "mean_absolute_difference_in_changes_between_members_as_percent_of_their_mean_size": 16.7}, "LDA against r²SCAN+rVV10": {"on_each_member's_sign": {"agree": 30, "disagree": 0}, "on_each_pair's_order": {"agree": 371, "disagree": 20, "too_close_to_tell": 44}, "mean_difference": -0.117, "mean_absolute_difference_as_percent_of_the_mean_size": 6.2, "mean_absolute_difference_in_changes_between_members_as_percent_of_their_mean_size": 27.1}, "one-shot HSE06 against r²SCAN+rVV10": {"on_each_member's_sign": {"agree": 30, "disagree": 0}, "on_each_pair's_order": {"agree": 398, "disagree": 5, "too_close_to_tell": 32}, "mean_difference": -0.361, "mean_absolute_difference_as_percent_of_the_mean_size": 19.3, "mean_absolute_difference_in_changes_between_members_as_percent_of_their_mean_size": 17.5}, "HSE06 against r²SCAN+rVV10": {"on_each_member's_sign": {"agree": 20, "disagree": 0}, "on_each_pair's_order": {"agree": 173, "disagree": 3, "too_close_to_tell": 14}, "mean_difference": -0.357, "mean_absolute_difference_as_percent_of_the_mean_size": 18.6, "mean_absolute_difference_in_changes_between_members_as_percent_of_their_mean_size": 19.2}}}, {"quantity": "the film's energy over the compound's usual crystal, in meV per cation", "methods_and_checks": ["Single points, in VASP unless another code is named, on r²SCAN+rVV10 structures that the learned potential PET-MAD searched, at 0 K with static nuclei. One-shot HSE06 is HSE06's energy and levels on r²SCAN+rVV10's orbitals, without self-consistency. r²SCAN+rVV10's bare surface energies, as means over Wulff shapes, against 17 measured on oxides, nearly all by calorimetry on powders: 28% off on average (our mark is 25%), and 7 are too large in size; the changes between them are 79% off (mark 50%), and 37 of 49 go the right way. This missed our marks. The measurements disagree too: monoclinic ZrO2 has 3.45 J/m² by its heat of solution (Radha et al., 2009), and 1.93 by that of adsorbing water (Drazin and Castro, 2015). r²SCAN+rVV10's shifts of the outer atoms, against 18 from diffraction on TiO2, Al2O3, MgO and ZnO: 64% off on average (our mark is 40%), and 12 are too large in size; 16 of 18 have the right sign. This missed our marks. A search with twice the effort, from another seed, found a lower form, by over 0.02 J/m², in 0 of 40 bare films that keep their phase. The largest gain was 0.00 J/m², or 0% of their mean surface energy. The records give the forms so found, but a film with no such start may have missed as much."], "members": [{"member": "antipolar orthorhombic (Pbca), (001) with 6 layers (1.5 nm)", "note": "A film that we count as having left this phase is 0.16 J/m² lower in r²SCAN+rVV10. Any faces with which it leaves its phase are passed over, so its faces needn't be those that it has at other thicknesses. It was cut through a plane of cations, which left at least one face grooved or stepped, with its outer plane only partly filled. Its layers here are equal groups of cations in order of their heights as cut, and one may span two planes.", "r²SCAN+rVV10": 591.0, "r²SCAN": 535.5, "PBEsol": 495.1, "LDA": 548.1, "one-shot HSE06": 507.4}, {"member": "antipolar orthorhombic (Pbca), (010) with 6 layers (1.6 nm)", "note": "A film that we count as having left this phase is 0.06 J/m² lower in r²SCAN+rVV10.", "r²SCAN+rVV10": 573.3, "r²SCAN": 522.8, "PBEsol": 489.0, "LDA": 536.7, "one-shot HSE06": 492.8}, {"member": "antipolar orthorhombic (Pbca), (011) with 8 layers (1.5 nm)", "note": "It was cut through a plane of cations, which left at least one face grooved or stepped, with its outer plane only partly filled. Its layers here are equal groups of cations in order of their heights as cut, and one may span two planes.", "r²SCAN+rVV10": 562.0, "r²SCAN": 502.8, "PBEsol": 474.0, "LDA": 533.9, "one-shot HSE06": 475.2}, {"member": "antipolar orthorhombic (Pbca), (100) with 6 layers (1.5 nm)", "note": "A film that we count as having left this phase is 0.36 J/m² lower in r²SCAN+rVV10. Any faces with which it leaves its phase are passed over, so its faces needn't be those that it has at other thicknesses.", "r²SCAN+rVV10": 638.0, "r²SCAN": 588.6, "PBEsol": 545.7, "LDA": 592.8, "one-shot HSE06": 564.7, "HSE06": 563.9}, {"member": "antipolar orthorhombic (Pbca), (201) with 8 layers (1.4 nm)", "r²SCAN+rVV10": 568.1, "r²SCAN": 515.8, "PBEsol": 485.6, "LDA": 542.4, "one-shot HSE06": 497.0}, {"member": "antipolar orthorhombic (Pbca), (210) with 8 layers (1.4 nm)", "r²SCAN+rVV10": 584.5, "r²SCAN": 533.1, "PBEsol": 494.2, "LDA": 536.5, "one-shot HSE06": 506.8}, {"member": "antipolar orthorhombic (Pbca), (211) with 5 layers (1.5 nm)", "r²SCAN+rVV10": 460.3, "r²SCAN": 408.8, "PBEsol": 391.0, "LDA": 446.2, "one-shot HSE06": 390.5}, {"member": "monoclinic (P2₁/c), (-101) with 8 layers (1.6 nm)", "r²SCAN+rVV10": 471.9, "r²SCAN": 417.6, "PBEsol": 383.5, "LDA": 431.4, "one-shot HSE06": 386.6, "HSE06": 385.6}, {"member": "monoclinic (P2₁/c), (-111) with 5 layers (1.6 nm)", "r²SCAN+rVV10": 392.1, "r²SCAN": 328.3, "PBEsol": 309.2, "LDA": 368.2, "one-shot HSE06": 297.0}, {"member": "monoclinic (P2₁/c), (001) with 6 layers (1.6 nm)", "r²SCAN+rVV10": 532.9, "r²SCAN": 462.4, "PBEsol": 448.2, "LDA": 527.7, "one-shot HSE06": 427.2, "HSE06": 426.5}, {"member": "monoclinic (P2₁/c), (010) with 6 layers (1.6 nm)", "r²SCAN+rVV10": 466.4, "r²SCAN": 404.7, "PBEsol": 385.7, "LDA": 455.2, "one-shot HSE06": 374.6, "HSE06": 374.4}, {"member": "monoclinic (P2₁/c), (011) with 8 layers (1.5 nm)", "r²SCAN+rVV10": 553.8, "r²SCAN": 488.7, "PBEsol": 457.2, "LDA": 515.3, "one-shot HSE06": 453.7, "HSE06": 453.0}, {"member": "monoclinic (P2₁/c), (100) with 6 layers (1.5 nm)", "r²SCAN+rVV10": 589.2, "r²SCAN": 524.0, "PBEsol": 484.4, "LDA": 547.3, "one-shot HSE06": 490.3, "HSE06": 489.4}, {"member": "monoclinic (P2₁/c), (101) with 8 layers (1.3 nm)", "r²SCAN+rVV10": 645.0, "r²SCAN": 567.3, "PBEsol": 537.7, "LDA": 615.7, "one-shot HSE06": 523.2, "HSE06": 522.7}, {"member": "monoclinic (P2₁/c), (110) with 8 layers (1.4 nm)", "r²SCAN+rVV10": 538.1, "r²SCAN": 469.9, "PBEsol": 432.4, "LDA": 488.7, "one-shot HSE06": 430.2, "HSE06": 429.0}, {"member": "monoclinic (P2₁/c), (111) with 5 layers (1.4 nm)", "r²SCAN+rVV10": 502.5, "r²SCAN": 431.2, "PBEsol": 409.6, "LDA": 482.6, "one-shot HSE06": 395.6}, {"member": "non-polar orthorhombic (Pbcn), (001) with 6 layers (1.6 nm)", "r²SCAN+rVV10": 699.4, "r²SCAN": 610.9, "PBEsol": 614.4, "LDA": 722.7, "one-shot HSE06": 547.2, "HSE06": 548.1}, {"member": "non-polar orthorhombic (Pbcn), (010) with 6 layers (1.7 nm)", "note": "A film that we count as having left this phase is 0.08 J/m² lower in r²SCAN+rVV10.", "r²SCAN+rVV10": 568.0, "r²SCAN": 489.1, "PBEsol": 501.1, "LDA": 603.7, "one-shot HSE06": 438.3, "HSE06": 439.3}, {"member": "non-polar orthorhombic (Pbcn), (011) with 8 layers (1.5 nm)", "r²SCAN+rVV10": 711.1, "r²SCAN": 624.1, "PBEsol": 618.3, "LDA": 722.7, "one-shot HSE06": 559.7, "HSE06": 560.5}, {"member": "non-polar orthorhombic (Pbcn), (100) with 6 layers (1.5 nm)", "note": "A film that we count as having left this phase is 0.41 J/m² lower in r²SCAN+rVV10. Any faces with which it leaves its phase are passed over, so its faces needn't be those that it has at other thicknesses.", "r²SCAN+rVV10": 828.5, "r²SCAN": 735.3, "PBEsol": 719.6, "LDA": 829.6, "one-shot HSE06": 664.2, "HSE06": 664.3}, {"member": "non-polar orthorhombic (Pbcn), (101) with 8 layers (1.4 nm)", "note": "A film that we count as having left this phase is 0.20 J/m² lower in r²SCAN+rVV10. It narrowly fails our marks itself, but is counted as keeping its phase, since it has a thicker film's faces. Any faces with which it leaves its phase are passed over, so its faces needn't be those that it has at other thicknesses.", "r²SCAN+rVV10": 697.2, "r²SCAN": 611.9, "PBEsol": 601.3, "LDA": 704.6, "one-shot HSE06": 568.2, "HSE06": 568.0}, {"member": "non-polar orthorhombic (Pbcn), (110) with 4 layers (1.5 nm)", "r²SCAN+rVV10": 667.7, "r²SCAN": 581.5, "PBEsol": 578.2, "LDA": 674.0, "one-shot HSE06": 517.8, "HSE06": 518.7}, {"member": "non-polar orthorhombic (Pbcn), (111) with 5 layers (1.5 nm)", "note": "A film that we count as having left this phase is 0.29 J/m² lower in r²SCAN+rVV10. Any faces with which it leaves its phase are passed over, so its faces needn't be those that it has at other thicknesses.", "r²SCAN+rVV10": 618.8, "r²SCAN": 530.5, "PBEsol": 538.7, "LDA": 648.1, "one-shot HSE06": 471.0}, {"member": "polar orthorhombic (Pca2₁), (001) with 6 layers (1.5 nm)", "note": "It has left its phase, as it was cut, and its middle fits the monoclinic (P2₁/c) crystal.", "r²SCAN+rVV10": 528.8, "r²SCAN": 460.6, "PBEsol": 444.9, "LDA": 520.1, "one-shot HSE06": 427.6, "HSE06": 427.2}, {"member": "polar orthorhombic (Pca2₁), (010) with 6 layers (1.5 nm)", "note": "A film that we count as having left this phase is 0.40 J/m² lower in r²SCAN+rVV10. Any faces with which it leaves its phase are passed over, so its faces needn't be those that it has at other thicknesses.", "r²SCAN+rVV10": 647.0, "r²SCAN": 596.6, "PBEsol": 553.9, "LDA": 602.7, "one-shot HSE06": 572.6, "HSE06": 571.8}, {"member": "polar orthorhombic (Pca2₁), (011) with 8 layers (1.4 nm)", "note": "A film that we count as having left this phase is 0.35 J/m² lower in r²SCAN+rVV10. Its faces have over 11 μC/cm² of uncancelled charge. Any faces with which it leaves its phase are passed over, so its faces needn't be those that it has at other thicknesses.", "r²SCAN+rVV10": 633.7, "r²SCAN": 574.4, "PBEsol": 538.3, "LDA": 592.5, "one-shot HSE06": 544.4, "HSE06": 543.5}, {"member": "polar orthorhombic (Pca2₁), (100) with 6 layers (1.6 nm)", "note": "A film that we count as having left this phase is 0.04 J/m² lower in r²SCAN+rVV10.", "r²SCAN+rVV10": 535.8, "r²SCAN": 479.6, "PBEsol": 464.7, "LDA": 526.6, "one-shot HSE06": 451.2, "HSE06": 450.8}, {"member": "polar orthorhombic (Pca2₁), (101) with 8 layers (1.5 nm)", "note": "A film that we count as having left this phase is 0.21 J/m² lower in r²SCAN+rVV10. Its faces have over 11 μC/cm² of uncancelled charge. Any faces with which it leaves its phase are passed over, so its faces needn't be those that it has at other thicknesses.", "r²SCAN+rVV10": 672.4, "r²SCAN": 614.8, "PBEsol": 581.2, "LDA": 633.6, "one-shot HSE06": 583.9, "HSE06": 582.1}, {"member": "polar orthorhombic (Pca2₁), (110) with 8 layers (1.5 nm)", "r²SCAN+rVV10": 603.0, "r²SCAN": 550.0, "PBEsol": 512.8, "LDA": 556.3, "one-shot HSE06": 524.0, "HSE06": 523.6}, {"member": "polar orthorhombic (Pca2₁), (111) with 5 layers (1.5 nm)", "note": "Its faces have over 11 μC/cm² of uncancelled charge.", "r²SCAN+rVV10": 509.6, "r²SCAN": 455.1, "PBEsol": 437.7, "LDA": 493.8, "one-shot HSE06": 433.1}, {"member": "tetragonal (P4₂/nmc), (001) with 6 layers (1.6 nm)", "note": "A film that we count as having left this phase is 0.13 J/m² lower in r²SCAN+rVV10. Any faces with which it leaves its phase are passed over, so its faces needn't be those that it has at other thicknesses.", "r²SCAN+rVV10": 548.5, "r²SCAN": 494.1, "PBEsol": 478.6, "LDA": 538.8, "one-shot HSE06": 471.6, "HSE06": 470.5}, {"member": "tetragonal (P4₂/nmc), (100) with 8 layers (1.4 nm)", "note": "A film that we count as having left this phase is 0.30 J/m² lower in r²SCAN+rVV10. Any faces with which it leaves its phase are passed over, so its faces needn't be those that it has at other thicknesses.", "r²SCAN+rVV10": 644.7, "r²SCAN": 590.0, "PBEsol": 555.1, "LDA": 614.6, "one-shot HSE06": 572.2, "HSE06": 570.9}, {"member": "tetragonal (P4₂/nmc), (101) with 5 layers (1.5 nm)", "note": "A film that we count as having left this phase is 0.03 J/m² lower in r²SCAN+rVV10.", "r²SCAN+rVV10": 519.0, "r²SCAN": 473.2, "PBEsol": 449.1, "LDA": 491.0, "one-shot HSE06": 457.9}, {"member": "tetragonal (P4₂/nmc), (110) with 6 layers (1.5 nm)", "note": "A film that we count as having left this phase is 0.64 J/m² lower in r²SCAN+rVV10. Any faces with which it leaves its phase are passed over, so its faces needn't be those that it has at other thicknesses.", "r²SCAN+rVV10": 693.1, "r²SCAN": 637.9, "PBEsol": 614.8, "LDA": 681.8, "one-shot HSE06": 620.5, "HSE06": 618.8}, {"member": "tetragonal (P4₂/nmc), (112) with 8 layers (1.4 nm)", "note": "It has left its phase, as it was cut, and its middle fits the polar orthorhombic (Pca2₁) crystal.", "r²SCAN+rVV10": 602.5, "r²SCAN": 550.3, "PBEsol": 512.0, "LDA": 552.6, "one-shot HSE06": 523.8, "HSE06": 523.4}], "agreement": {"margin": 3.0, "all methods": {"on_each_member's_sign": {"agree": 35, "disagree": 0}, "on_each_pair's_order": {"agree": 495, "disagree": 79, "too_close_to_tell": 21}}, "r²SCAN against r²SCAN+rVV10": {"on_each_member's_sign": {"agree": 35, "disagree": 0}, "on_each_pair's_order": {"agree": 559, "disagree": 20, "too_close_to_tell": 16}, "mean_difference": -63.9, "mean_absolute_difference_as_percent_of_the_mean_size": 10.9, "mean_absolute_difference_in_changes_between_members_as_percent_of_their_mean_size": 15.5}, "PBEsol against r²SCAN+rVV10": {"on_each_member's_sign": {"agree": 35, "disagree": 0}, "on_each_pair's_order": {"agree": 559, "disagree": 18, "too_close_to_tell": 18}, "mean_difference": -87.4, "mean_absolute_difference_as_percent_of_the_mean_size": 14.9, "mean_absolute_difference_in_changes_between_members_as_percent_of_their_mean_size": 12.8}, "LDA against r²SCAN+rVV10": {"on_each_member's_sign": {"agree": 35, "disagree": 0}, "on_each_pair's_order": {"agree": 549, "disagree": 27, "too_close_to_tell": 19}, "mean_difference": -20.6, "mean_absolute_difference_as_percent_of_the_mean_size": 4.6, "mean_absolute_difference_in_changes_between_members_as_percent_of_their_mean_size": 27.2}, "one-shot HSE06 against r²SCAN+rVV10": {"on_each_member's_sign": {"agree": 35, "disagree": 0}, "on_each_pair's_order": {"agree": 525, "disagree": 50, "too_close_to_tell": 20}, "mean_difference": -98.2, "mean_absolute_difference_as_percent_of_the_mean_size": 16.7, "mean_absolute_difference_in_changes_between_members_as_percent_of_their_mean_size": 31.3}, "HSE06 against r²SCAN+rVV10": {"on_each_member's_sign": {"agree": 24, "disagree": 0}, "on_each_pair's_order": {"agree": 235, "disagree": 27, "too_close_to_tell": 14}, "mean_difference": -104.0, "mean_absolute_difference_as_percent_of_the_mean_size": 16.9, "mean_absolute_difference_in_changes_between_members_as_percent_of_their_mean_size": 32.9}}}, {"quantity": "the film's gap, in eV", "methods_and_checks": ["Single points, in VASP unless another code is named, on r²SCAN+rVV10 structures that the learned potential PET-MAD searched, at 0 K with static nuclei. One-shot HSE06 is HSE06's energy and levels on r²SCAN+rVV10's orbitals, without self-consistency. The crystals' ionisation energies in HSE06, one-shot or self-consistent, against 9 from photoemission on oxides and GaN: 7% off on average (our mark is 10%), and 3 are too large in size; the changes between them are 71% off (mark 50%), and 24 of 27 go the right way. This missed our marks. A search with twice the effort, from another seed, found a lower form, by over 0.02 J/m², in 0 of 40 bare films that keep their phase. The largest gain was 0.00 J/m², or 0% of their mean surface energy. The records give the forms so found, but a film with no such start may have missed as much. One-shot gaps are wider than self-consistent ones by 10% in TiO2, 32% in CeO2, and within 5% of them in our other compounds that had both."], "members": [{"member": "antipolar orthorhombic (Pbca), (001) with 6 layers (1.5 nm)", "note": "A film that we count as having left this phase is 0.16 J/m² lower in r²SCAN+rVV10. Any faces with which it leaves its phase are passed over, so its faces needn't be those that it has at other thicknesses. It was cut through a plane of cations, which left at least one face grooved or stepped, with its outer plane only partly filled. Its layers here are equal groups of cations in order of their heights as cut, and one may span two planes.", "r²SCAN+rVV10": 3.87, "one-shot HSE06": 5.05}, {"member": "antipolar orthorhombic (Pbca), (010) with 6 layers (1.6 nm)", "note": "A film that we count as having left this phase is 0.06 J/m² lower in r²SCAN+rVV10.", "r²SCAN+rVV10": 3.53, "one-shot HSE06": 4.74}, {"member": "antipolar orthorhombic (Pbca), (011) with 8 layers (1.5 nm)", "note": "It was cut through a plane of cations, which left at least one face grooved or stepped, with its outer plane only partly filled. Its layers here are equal groups of cations in order of their heights as cut, and one may span two planes.", "r²SCAN+rVV10": 3.96, "one-shot HSE06": 5.18}, {"member": "antipolar orthorhombic (Pbca), (100) with 6 layers (1.5 nm)", "note": "A film that we count as having left this phase is 0.36 J/m² lower in r²SCAN+rVV10. Any faces with which it leaves its phase are passed over, so its faces needn't be those that it has at other thicknesses.", "r²SCAN+rVV10": 4.14, "one-shot HSE06": 5.35, "HSE06": 5.24}, {"member": "antipolar orthorhombic (Pbca), (201) with 8 layers (1.4 nm)", "r²SCAN+rVV10": 4.09, "one-shot HSE06": 5.28}, {"member": "antipolar orthorhombic (Pbca), (210) with 8 layers (1.4 nm)", "r²SCAN+rVV10": 3.97, "one-shot HSE06": 5.19}, {"member": "antipolar orthorhombic (Pbca), (211) with 5 layers (1.5 nm)", "r²SCAN+rVV10": 4.08, "one-shot HSE06": 5.29}, {"member": "monoclinic (P2₁/c), (-101) with 8 layers (1.6 nm)", "r²SCAN+rVV10": 4.6, "one-shot HSE06": 5.81, "HSE06": 5.71}, {"member": "monoclinic (P2₁/c), (-111) with 5 layers (1.6 nm)", "r²SCAN+rVV10": 3.98, "one-shot HSE06": 5.18}, {"member": "monoclinic (P2₁/c), (001) with 6 layers (1.6 nm)", "r²SCAN+rVV10": 3.87, "one-shot HSE06": 5.08, "HSE06": 4.96}, {"member": "monoclinic (P2₁/c), (010) with 6 layers (1.6 nm)", "r²SCAN+rVV10": 4.12, "one-shot HSE06": 5.33, "HSE06": 5.24}, {"member": "monoclinic (P2₁/c), (011) with 8 layers (1.5 nm)", "r²SCAN+rVV10": 4.2, "one-shot HSE06": 5.4, "HSE06": 5.27}, {"member": "monoclinic (P2₁/c), (100) with 6 layers (1.5 nm)", "r²SCAN+rVV10": 3.99, "one-shot HSE06": 5.17, "HSE06": 5.05}, {"member": "monoclinic (P2₁/c), (101) with 8 layers (1.3 nm)", "r²SCAN+rVV10": 4.62, "one-shot HSE06": 5.7, "HSE06": 5.52}, {"member": "monoclinic (P2₁/c), (110) with 8 layers (1.4 nm)", "r²SCAN+rVV10": 4.13, "one-shot HSE06": 5.23, "HSE06": 5.09}, {"member": "monoclinic (P2₁/c), (111) with 5 layers (1.4 nm)", "r²SCAN+rVV10": 4.26, "one-shot HSE06": 5.46}, {"member": "non-polar orthorhombic (Pbcn), (001) with 6 layers (1.6 nm)", "r²SCAN+rVV10": 4.1, "one-shot HSE06": 5.23, "HSE06": 5.13}, {"member": "non-polar orthorhombic (Pbcn), (010) with 6 layers (1.7 nm)", "note": "A film that we count as having left this phase is 0.08 J/m² lower in r²SCAN+rVV10.", "r²SCAN+rVV10": 3.86, "one-shot HSE06": 5.1, "HSE06": 4.99}, {"member": "non-polar orthorhombic (Pbcn), (011) with 8 layers (1.5 nm)", "r²SCAN+rVV10": 4.45, "one-shot HSE06": 5.67, "HSE06": 5.54}, {"member": "non-polar orthorhombic (Pbcn), (100) with 6 layers (1.5 nm)", "note": "A film that we count as having left this phase is 0.41 J/m² lower in r²SCAN+rVV10. Any faces with which it leaves its phase are passed over, so its faces needn't be those that it has at other thicknesses.", "r²SCAN+rVV10": 4.57, "one-shot HSE06": 5.66, "HSE06": 5.58}, {"member": "non-polar orthorhombic (Pbcn), (101) with 8 layers (1.4 nm)", "note": "A film that we count as having left this phase is 0.20 J/m² lower in r²SCAN+rVV10. It narrowly fails our marks itself, but is counted as keeping its phase, since it has a thicker film's faces. Any faces with which it leaves its phase are passed over, so its faces needn't be those that it has at other thicknesses.", "r²SCAN+rVV10": 4.37, "one-shot HSE06": 5.57, "HSE06": 5.44}, {"member": "non-polar orthorhombic (Pbcn), (110) with 4 layers (1.5 nm)", "r²SCAN+rVV10": 4.55, "one-shot HSE06": 5.78, "HSE06": 5.67}, {"member": "non-polar orthorhombic (Pbcn), (111) with 5 layers (1.5 nm)", "note": "A film that we count as having left this phase is 0.29 J/m² lower in r²SCAN+rVV10. Any faces with which it leaves its phase are passed over, so its faces needn't be those that it has at other thicknesses.", "r²SCAN+rVV10": 4.25, "one-shot HSE06": 5.46}, {"member": "polar orthorhombic (Pca2₁), (001) with 6 layers (1.5 nm)", "note": "It has left its phase, as it was cut, and its middle fits the monoclinic (P2₁/c) crystal.", "r²SCAN+rVV10": 4.11, "one-shot HSE06": 5.33, "HSE06": 5.21}, {"member": "polar orthorhombic (Pca2₁), (010) with 6 layers (1.5 nm)", "note": "A film that we count as having left this phase is 0.40 J/m² lower in r²SCAN+rVV10. Any faces with which it leaves its phase are passed over, so its faces needn't be those that it has at other thicknesses.", "r²SCAN+rVV10": 4.19, "one-shot HSE06": 5.36, "HSE06": 5.25}, {"member": "polar orthorhombic (Pca2₁), (011) with 8 layers (1.4 nm)", "note": "A film that we count as having left this phase is 0.35 J/m² lower in r²SCAN+rVV10. Its faces have over 11 μC/cm² of uncancelled charge. Any faces with which it leaves its phase are passed over, so its faces needn't be those that it has at other thicknesses.", "r²SCAN+rVV10": 2.88, "one-shot HSE06": 3.98, "HSE06": 3.72}, {"member": "polar orthorhombic (Pca2₁), (100) with 6 layers (1.6 nm)", "note": "A film that we count as having left this phase is 0.04 J/m² lower in r²SCAN+rVV10.", "r²SCAN+rVV10": 3.88, "one-shot HSE06": 5.12, "HSE06": 5.01}, {"member": "polar orthorhombic (Pca2₁), (101) with 8 layers (1.5 nm)", "note": "A film that we count as having left this phase is 0.21 J/m² lower in r²SCAN+rVV10. Its faces have over 11 μC/cm² of uncancelled charge. Any faces with which it leaves its phase are passed over, so its faces needn't be those that it has at other thicknesses.", "r²SCAN+rVV10": 2.74, "one-shot HSE06": 3.89, "HSE06": 3.61}, {"member": "polar orthorhombic (Pca2₁), (110) with 8 layers (1.5 nm)", "r²SCAN+rVV10": 4.02, "one-shot HSE06": 5.22, "HSE06": 5.1}, {"member": "polar orthorhombic (Pca2₁), (111) with 5 layers (1.5 nm)", "note": "Its faces have over 11 μC/cm² of uncancelled charge.", "r²SCAN+rVV10": 2.81, "one-shot HSE06": 4.02}, {"member": "tetragonal (P4₂/nmc), (001) with 6 layers (1.6 nm)", "note": "A film that we count as having left this phase is 0.13 J/m² lower in r²SCAN+rVV10. Any faces with which it leaves its phase are passed over, so its faces needn't be those that it has at other thicknesses.", "r²SCAN+rVV10": 4.07, "one-shot HSE06": 5.31, "HSE06": 5.19}, {"member": "tetragonal (P4₂/nmc), (100) with 8 layers (1.4 nm)", "note": "A film that we count as having left this phase is 0.30 J/m² lower in r²SCAN+rVV10. Any faces with which it leaves its phase are passed over, so its faces needn't be those that it has at other thicknesses.", "r²SCAN+rVV10": 3.65, "one-shot HSE06": 4.87, "HSE06": 4.75}, {"member": "tetragonal (P4₂/nmc), (101) with 5 layers (1.5 nm)", "note": "A film that we count as having left this phase is 0.03 J/m² lower in r²SCAN+rVV10.", "r²SCAN+rVV10": 4.38, "one-shot HSE06": 5.63}, {"member": "tetragonal (P4₂/nmc), (110) with 6 layers (1.5 nm)", "note": "A film that we count as having left this phase is 0.64 J/m² lower in r²SCAN+rVV10. Any faces with which it leaves its phase are passed over, so its faces needn't be those that it has at other thicknesses.", "r²SCAN+rVV10": 3.77, "one-shot HSE06": 5.01, "HSE06": 4.89}, {"member": "tetragonal (P4₂/nmc), (112) with 8 layers (1.4 nm)", "note": "It has left its phase, as it was cut, and its middle fits the polar orthorhombic (Pca2₁) crystal.", "r²SCAN+rVV10": 4.02, "one-shot HSE06": 5.22, "HSE06": 5.1}], "agreement": {"margin": 0.05, "all methods": {"on_each_member's_sign": {"agree": 35, "disagree": 0}, "on_each_pair's_order": {"agree": 511, "disagree": 2, "too_close_to_tell": 82}}, "one-shot HSE06 against r²SCAN+rVV10": {"on_each_member's_sign": {"agree": 35, "disagree": 0}, "on_each_pair's_order": {"agree": 513, "disagree": 2, "too_close_to_tell": 80}, "mean_difference": 1.19, "mean_absolute_difference_as_percent_of_the_mean_size": 29.8, "mean_absolute_difference_in_changes_between_members_as_percent_of_their_mean_size": 9.9}, "HSE06 against r²SCAN+rVV10": {"on_each_member's_sign": {"agree": 24, "disagree": 0}, "on_each_pair's_order": {"agree": 233, "disagree": 2, "too_close_to_tell": 41}, "mean_difference": 1.06, "mean_absolute_difference_as_percent_of_the_mean_size": 26.2, "mean_absolute_difference_in_changes_between_members_as_percent_of_their_mean_size": 17.5}}}, {"quantity": "the crystal's ionisation energy through the film's faces, as their mean, in eV", "methods_and_checks": ["Single points, in VASP unless another code is named, on r²SCAN+rVV10 structures that the learned potential PET-MAD searched, at 0 K with static nuclei. One-shot HSE06 is HSE06's energy and levels on r²SCAN+rVV10's orbitals, without self-consistency. The crystals' ionisation energies in HSE06, one-shot or self-consistent, against 9 from photoemission on oxides and GaN: 7% off on average (our mark is 10%), and 3 are too large in size; the changes between them are 71% off (mark 50%), and 24 of 27 go the right way. This missed our marks. A search with twice the effort, from another seed, found a lower form, by over 0.02 J/m², in 0 of 40 bare films that keep their phase. The largest gain was 0.00 J/m², or 0% of their mean surface energy. The records give the forms so found, but a film with no such start may have missed as much. One-shot gaps are wider than self-consistent ones by 10% in TiO2, 32% in CeO2, and within 5% of them in our other compounds that had both."], "members": [{"member": "antipolar orthorhombic (Pbca), (001) with 6 layers (1.5 nm)", "note": "A film that we count as having left this phase is 0.16 J/m² lower in r²SCAN+rVV10. Any faces with which it leaves its phase are passed over, so its faces needn't be those that it has at other thicknesses. It was cut through a plane of cations, which left at least one face grooved or stepped, with its outer plane only partly filled. Its layers here are equal groups of cations in order of their heights as cut, and one may span two planes.", "r²SCAN+rVV10": 7.77, "one-shot HSE06": 8.53}, {"member": "antipolar orthorhombic (Pbca), (010) with 6 layers (1.6 nm)", "note": "A film that we count as having left this phase is 0.06 J/m² lower in r²SCAN+rVV10.", "r²SCAN+rVV10": 8.66, "one-shot HSE06": 9.41}, {"member": "antipolar orthorhombic (Pbca), (011) with 8 layers (1.5 nm)", "note": "It was cut through a plane of cations, which left at least one face grooved or stepped, with its outer plane only partly filled. Its layers here are equal groups of cations in order of their heights as cut, and one may span two planes.", "r²SCAN+rVV10": 7.15, "one-shot HSE06": 7.91}, {"member": "antipolar orthorhombic (Pbca), (100) with 6 layers (1.5 nm)", "note": "A film that we count as having left this phase is 0.36 J/m² lower in r²SCAN+rVV10. Any faces with which it leaves its phase are passed over, so its faces needn't be those that it has at other thicknesses.", "r²SCAN+rVV10": 7.84, "one-shot HSE06": 8.6, "HSE06": 8.59}, {"member": "antipolar orthorhombic (Pbca), (201) with 8 layers (1.4 nm)", "r²SCAN+rVV10": 6.49, "one-shot HSE06": 7.24}, {"member": "antipolar orthorhombic (Pbca), (210) with 8 layers (1.4 nm)", "r²SCAN+rVV10": 6.32, "one-shot HSE06": 7.07}, {"member": "antipolar orthorhombic (Pbca), (211) with 5 layers (1.5 nm)", "r²SCAN+rVV10": 7.49, "one-shot HSE06": 8.25}, {"member": "monoclinic (P2₁/c), (-101) with 8 layers (1.6 nm)", "r²SCAN+rVV10": 6.7, "one-shot HSE06": 7.44, "HSE06": 7.37}, {"member": "monoclinic (P2₁/c), (-111) with 5 layers (1.6 nm)", "r²SCAN+rVV10": 7.21, "one-shot HSE06": 7.94}, {"member": "monoclinic (P2₁/c), (001) with 6 layers (1.6 nm)", "r²SCAN+rVV10": 7.68, "one-shot HSE06": 8.41, "HSE06": 8.38}, {"member": "monoclinic (P2₁/c), (010) with 6 layers (1.6 nm)", "r²SCAN+rVV10": 8.16, "one-shot HSE06": 8.89, "HSE06": 8.91}, {"member": "monoclinic (P2₁/c), (011) with 8 layers (1.5 nm)", "r²SCAN+rVV10": 6.31, "one-shot HSE06": 7.04, "HSE06": 6.97}, {"member": "monoclinic (P2₁/c), (100) with 6 layers (1.5 nm)", "r²SCAN+rVV10": 7.83, "one-shot HSE06": 8.56, "HSE06": 8.57}, {"member": "monoclinic (P2₁/c), (101) with 8 layers (1.3 nm)", "r²SCAN+rVV10": 6.23, "one-shot HSE06": 6.97, "HSE06": 6.89}, {"member": "monoclinic (P2₁/c), (110) with 8 layers (1.4 nm)", "r²SCAN+rVV10": 6.13, "one-shot HSE06": 6.86, "HSE06": 6.79}, {"member": "monoclinic (P2₁/c), (111) with 5 layers (1.4 nm)", "r²SCAN+rVV10": 7.28, "one-shot HSE06": 8.01}, {"member": "non-polar orthorhombic (Pbcn), (001) with 6 layers (1.6 nm)", "r²SCAN+rVV10": 7.5, "one-shot HSE06": 8.26, "HSE06": 8.25}, {"member": "non-polar orthorhombic (Pbcn), (010) with 6 layers (1.7 nm)", "note": "A film that we count as having left this phase is 0.08 J/m² lower in r²SCAN+rVV10.", "r²SCAN+rVV10": 7.86, "one-shot HSE06": 8.62, "HSE06": 8.6}, {"member": "non-polar orthorhombic (Pbcn), (011) with 8 layers (1.5 nm)", "r²SCAN+rVV10": 7.86, "one-shot HSE06": 8.61, "HSE06": 8.63}, {"member": "non-polar orthorhombic (Pbcn), (100) with 6 layers (1.5 nm)", "note": "A film that we count as having left this phase is 0.41 J/m² lower in r²SCAN+rVV10. Any faces with which it leaves its phase are passed over, so its faces needn't be those that it has at other thicknesses.", "r²SCAN+rVV10": 7.93, "one-shot HSE06": 8.68, "HSE06": 8.68}, {"member": "non-polar orthorhombic (Pbcn), (101) with 8 layers (1.4 nm)", "note": "A film that we count as having left this phase is 0.20 J/m² lower in r²SCAN+rVV10. It narrowly fails our marks itself, but is counted as keeping its phase, since it has a thicker film's faces. Any faces with which it leaves its phase are passed over, so its faces needn't be those that it has at other thicknesses.", "r²SCAN+rVV10": 7.24, "one-shot HSE06": 8.0, "HSE06": 7.98}, {"member": "non-polar orthorhombic (Pbcn), (110) with 4 layers (1.5 nm)", "r²SCAN+rVV10": 6.91, "one-shot HSE06": 7.67, "HSE06": 7.62}, {"member": "non-polar orthorhombic (Pbcn), (111) with 5 layers (1.5 nm)", "note": "A film that we count as having left this phase is 0.29 J/m² lower in r²SCAN+rVV10. Any faces with which it leaves its phase are passed over, so its faces needn't be those that it has at other thicknesses.", "r²SCAN+rVV10": 7.73, "one-shot HSE06": 8.48}, {"member": "polar orthorhombic (Pca2₁), (001) with 6 layers (1.5 nm)", "note": "It has left its phase, as it was cut, and its middle fits the monoclinic (P2₁/c) crystal."}, {"member": "polar orthorhombic (Pca2₁), (010) with 6 layers (1.5 nm)", "note": "A film that we count as having left this phase is 0.40 J/m² lower in r²SCAN+rVV10. Any faces with which it leaves its phase are passed over, so its faces needn't be those that it has at other thicknesses.", "r²SCAN+rVV10": 7.72, "one-shot HSE06": 8.48, "HSE06": 8.47}, {"member": "polar orthorhombic (Pca2₁), (011) with 8 layers (1.4 nm)", "note": "A film that we count as having left this phase is 0.35 J/m² lower in r²SCAN+rVV10. Its faces have over 11 μC/cm² of uncancelled charge. Any faces with which it leaves its phase are passed over, so its faces needn't be those that it has at other thicknesses."}, {"member": "polar orthorhombic (Pca2₁), (100) with 6 layers (1.6 nm)", "note": "A film that we count as having left this phase is 0.04 J/m² lower in r²SCAN+rVV10.", "r²SCAN+rVV10": 7.88, "one-shot HSE06": 8.64, "HSE06": 8.63}, {"member": "polar orthorhombic (Pca2₁), (101) with 8 layers (1.5 nm)", "note": "A film that we count as having left this phase is 0.21 J/m² lower in r²SCAN+rVV10. Its faces have over 11 μC/cm² of uncancelled charge. Any faces with which it leaves its phase are passed over, so its faces needn't be those that it has at other thicknesses."}, {"member": "polar orthorhombic (Pca2₁), (110) with 8 layers (1.5 nm)", "r²SCAN+rVV10": 6.16, "one-shot HSE06": 6.91, "HSE06": 6.83}, {"member": "polar orthorhombic (Pca2₁), (111) with 5 layers (1.5 nm)", "note": "Its faces have over 11 μC/cm² of uncancelled charge."}, {"member": "tetragonal (P4₂/nmc), (001) with 6 layers (1.6 nm)", "note": "A film that we count as having left this phase is 0.13 J/m² lower in r²SCAN+rVV10. Any faces with which it leaves its phase are passed over, so its faces needn't be those that it has at other thicknesses.", "r²SCAN+rVV10": 8.22, "one-shot HSE06": 8.93, "HSE06": 8.94}, {"member": "tetragonal (P4₂/nmc), (100) with 8 layers (1.4 nm)", "note": "A film that we count as having left this phase is 0.30 J/m² lower in r²SCAN+rVV10. Any faces with which it leaves its phase are passed over, so its faces needn't be those that it has at other thicknesses.", "r²SCAN+rVV10": 7.23, "one-shot HSE06": 7.93, "HSE06": 7.9}, {"member": "tetragonal (P4₂/nmc), (101) with 5 layers (1.5 nm)", "note": "A film that we count as having left this phase is 0.03 J/m² lower in r²SCAN+rVV10.", "r²SCAN+rVV10": 7.64, "one-shot HSE06": 8.34}, {"member": "tetragonal (P4₂/nmc), (110) with 6 layers (1.5 nm)", "note": "A film that we count as having left this phase is 0.64 J/m² lower in r²SCAN+rVV10. Any faces with which it leaves its phase are passed over, so its faces needn't be those that it has at other thicknesses.", "r²SCAN+rVV10": 8.17, "one-shot HSE06": 8.87, "HSE06": 8.89}, {"member": "tetragonal (P4₂/nmc), (112) with 8 layers (1.4 nm)", "note": "It has left its phase, as it was cut, and its middle fits the polar orthorhombic (Pca2₁) crystal."}], "agreement": {"margin": 0.05, "all methods": {"on_each_member's_sign": {"agree": 30, "disagree": 0}, "on_each_pair's_order": {"agree": 403, "disagree": 0, "too_close_to_tell": 32}}, "one-shot HSE06 against r²SCAN+rVV10": {"on_each_member's_sign": {"agree": 30, "disagree": 0}, "on_each_pair's_order": {"agree": 404, "disagree": 0, "too_close_to_tell": 31}, "mean_difference": 0.742, "mean_absolute_difference_as_percent_of_the_mean_size": 10.1, "mean_absolute_difference_in_changes_between_members_as_percent_of_their_mean_size": 2.7}, "HSE06 against r²SCAN+rVV10": {"on_each_member's_sign": {"agree": 20, "disagree": 0}, "on_each_pair's_order": {"agree": 172, "disagree": 0, "too_close_to_tell": 18}, "mean_difference": 0.717, "mean_absolute_difference_as_percent_of_the_mean_size": 9.7, "mean_absolute_difference_in_changes_between_members_as_percent_of_their_mean_size": 5.3}}}, {"quantity": "the mean surface stress, in N/m", "methods_and_checks": ["Single points, in VASP unless another code is named, on r²SCAN+rVV10 structures that the learned potential PET-MAD searched, at 0 K with static nuclei. One-shot HSE06 is HSE06's energy and levels on r²SCAN+rVV10's orbitals, without self-consistency. It hasn't been checked against measurements. A search with twice the effort, from another seed, found a lower form, by over 0.02 J/m², in 0 of 40 bare films that keep their phase. The largest gain was 0.00 J/m², or 0% of their mean surface energy. The records give the forms so found, but a film with no such start may have missed as much."], "members": [{"member": "antipolar orthorhombic (Pbca), (001) with 6 layers (1.5 nm)", "note": "A film that we count as having left this phase is 0.16 J/m² lower in r²SCAN+rVV10. Any faces with which it leaves its phase are passed over, so its faces needn't be those that it has at other thicknesses. It was cut through a plane of cations, which left at least one face grooved or stepped, with its outer plane only partly filled. Its layers here are equal groups of cations in order of their heights as cut, and one may span two planes.", "r²SCAN+rVV10": 0.05}, {"member": "antipolar orthorhombic (Pbca), (010) with 6 layers (1.6 nm)", "note": "A film that we count as having left this phase is 0.06 J/m² lower in r²SCAN+rVV10.", "r²SCAN+rVV10": -2.0}, {"member": "antipolar orthorhombic (Pbca), (011) with 8 layers (1.5 nm)", "note": "It was cut through a plane of cations, which left at least one face grooved or stepped, with its outer plane only partly filled. Its layers here are equal groups of cations in order of their heights as cut, and one may span two planes.", "r²SCAN+rVV10": 1.62}, {"member": "antipolar orthorhombic (Pbca), (100) with 6 layers (1.5 nm)", "note": "A film that we count as having left this phase is 0.36 J/m² lower in r²SCAN+rVV10. Any faces with which it leaves its phase are passed over, so its faces needn't be those that it has at other thicknesses.", "r²SCAN+rVV10": -0.83}, {"member": "antipolar orthorhombic (Pbca), (201) with 8 layers (1.4 nm)", "r²SCAN+rVV10": 3.21}, {"member": "antipolar orthorhombic (Pbca), (210) with 8 layers (1.4 nm)", "r²SCAN+rVV10": -1.05}, {"member": "antipolar orthorhombic (Pbca), (211) with 5 layers (1.5 nm)", "r²SCAN+rVV10": 3.81}, {"member": "monoclinic (P2₁/c), (-101) with 8 layers (1.6 nm)", "r²SCAN+rVV10": -0.92}, {"member": "monoclinic (P2₁/c), (-111) with 5 layers (1.6 nm)", "r²SCAN+rVV10": 3.01}, {"member": "monoclinic (P2₁/c), (001) with 6 layers (1.6 nm)", "r²SCAN+rVV10": 3.59}, {"member": "monoclinic (P2₁/c), (010) with 6 layers (1.6 nm)", "r²SCAN+rVV10": 2.83}, {"member": "monoclinic (P2₁/c), (011) with 8 layers (1.5 nm)", "r²SCAN+rVV10": 0.25}, {"member": "monoclinic (P2₁/c), (100) with 6 layers (1.5 nm)", "r²SCAN+rVV10": 0.11}, {"member": "monoclinic (P2₁/c), (101) with 8 layers (1.3 nm)", "r²SCAN+rVV10": 0.47}, {"member": "monoclinic (P2₁/c), (110) with 8 layers (1.4 nm)", "r²SCAN+rVV10": -0.49}, {"member": "monoclinic (P2₁/c), (111) with 5 layers (1.4 nm)", "r²SCAN+rVV10": 3.25}, {"member": "non-polar orthorhombic (Pbcn), (001) with 6 layers (1.6 nm)", "r²SCAN+rVV10": -0.21}, {"member": "non-polar orthorhombic (Pbcn), (010) with 6 layers (1.7 nm)", "note": "A film that we count as having left this phase is 0.08 J/m² lower in r²SCAN+rVV10.", "r²SCAN+rVV10": 2.14}, {"member": "non-polar orthorhombic (Pbcn), (011) with 8 layers (1.5 nm)", "r²SCAN+rVV10": -1.58}, {"member": "non-polar orthorhombic (Pbcn), (100) with 6 layers (1.5 nm)", "note": "A film that we count as having left this phase is 0.41 J/m² lower in r²SCAN+rVV10. Any faces with which it leaves its phase are passed over, so its faces needn't be those that it has at other thicknesses.", "r²SCAN+rVV10": -2.08}, {"member": "non-polar orthorhombic (Pbcn), (101) with 8 layers (1.4 nm)", "note": "A film that we count as having left this phase is 0.20 J/m² lower in r²SCAN+rVV10. It narrowly fails our marks itself, but is counted as keeping its phase, since it has a thicker film's faces. Any faces with which it leaves its phase are passed over, so its faces needn't be those that it has at other thicknesses.", "r²SCAN+rVV10": 3.47}, {"member": "non-polar orthorhombic (Pbcn), (110) with 4 layers (1.5 nm)", "r²SCAN+rVV10": -1.57}, {"member": "non-polar orthorhombic (Pbcn), (111) with 5 layers (1.5 nm)", "note": "A film that we count as having left this phase is 0.29 J/m² lower in r²SCAN+rVV10. Any faces with which it leaves its phase are passed over, so its faces needn't be those that it has at other thicknesses.", "r²SCAN+rVV10": 1.72}, {"member": "polar orthorhombic (Pca2₁), (001) with 6 layers (1.5 nm)", "note": "It has left its phase, as it was cut, and its middle fits the monoclinic (P2₁/c) crystal."}, {"member": "polar orthorhombic (Pca2₁), (010) with 6 layers (1.5 nm)", "note": "A film that we count as having left this phase is 0.40 J/m² lower in r²SCAN+rVV10. Any faces with which it leaves its phase are passed over, so its faces needn't be those that it has at other thicknesses.", "r²SCAN+rVV10": -0.54}, {"member": "polar orthorhombic (Pca2₁), (011) with 8 layers (1.4 nm)", "note": "A film that we count as having left this phase is 0.35 J/m² lower in r²SCAN+rVV10. Its faces have over 11 μC/cm² of uncancelled charge. Any faces with which it leaves its phase are passed over, so its faces needn't be those that it has at other thicknesses."}, {"member": "polar orthorhombic (Pca2₁), (100) with 6 layers (1.6 nm)", "note": "A film that we count as having left this phase is 0.04 J/m² lower in r²SCAN+rVV10.", "r²SCAN+rVV10": 0.98}, {"member": "polar orthorhombic (Pca2₁), (101) with 8 layers (1.5 nm)", "note": "A film that we count as having left this phase is 0.21 J/m² lower in r²SCAN+rVV10. Its faces have over 11 μC/cm² of uncancelled charge. Any faces with which it leaves its phase are passed over, so its faces needn't be those that it has at other thicknesses."}, {"member": "polar orthorhombic (Pca2₁), (110) with 8 layers (1.5 nm)", "r²SCAN+rVV10": -0.93}, {"member": "polar orthorhombic (Pca2₁), (111) with 5 layers (1.5 nm)", "note": "Its faces have over 11 μC/cm² of uncancelled charge."}, {"member": "tetragonal (P4₂/nmc), (001) with 6 layers (1.6 nm)", "note": "A film that we count as having left this phase is 0.13 J/m² lower in r²SCAN+rVV10. Any faces with which it leaves its phase are passed over, so its faces needn't be those that it has at other thicknesses.", "r²SCAN+rVV10": 2.09}, {"member": "tetragonal (P4₂/nmc), (100) with 8 layers (1.4 nm)", "note": "A film that we count as having left this phase is 0.30 J/m² lower in r²SCAN+rVV10. Any faces with which it leaves its phase are passed over, so its faces needn't be those that it has at other thicknesses.", "r²SCAN+rVV10": 5.2}, {"member": "tetragonal (P4₂/nmc), (101) with 5 layers (1.5 nm)", "note": "A film that we count as having left this phase is 0.03 J/m² lower in r²SCAN+rVV10.", "r²SCAN+rVV10": 5.32}, {"member": "tetragonal (P4₂/nmc), (110) with 6 layers (1.5 nm)", "note": "A film that we count as having left this phase is 0.64 J/m² lower in r²SCAN+rVV10. Any faces with which it leaves its phase are passed over, so its faces needn't be those that it has at other thicknesses.", "r²SCAN+rVV10": 5.21}, {"member": "tetragonal (P4₂/nmc), (112) with 8 layers (1.4 nm)", "note": "It has left its phase, as it was cut, and its middle fits the polar orthorhombic (Pca2₁) crystal."}]}, {"quantity": "the vacuum's level beside the polarisation's negative face, over that beside its positive one, in eV", "methods_and_checks": ["Single points, in VASP unless another code is named, on r²SCAN+rVV10 structures that the learned potential PET-MAD searched, at 0 K with static nuclei. One-shot HSE06 is HSE06's energy and levels on r²SCAN+rVV10's orbitals, without self-consistency. It hasn't been checked against measurements. A search with twice the effort, from another seed, found a lower form, by over 0.02 J/m², in 0 of 40 bare films that keep their phase. The largest gain was 0.00 J/m², or 0% of their mean surface energy. The records give the forms so found, but a film with no such start may have missed as much."], "members": [{"member": "polar orthorhombic (Pca2₁), (001) with 6 layers (1.5 nm)", "note": "It has left its phase, as it was cut, and its middle fits the monoclinic (P2₁/c) crystal.", "r²SCAN+rVV10": 0.0, "r²SCAN": 0.0, "PBEsol": 0.0, "LDA": 0.0}, {"member": "polar orthorhombic (Pca2₁), (011) with 8 layers (1.4 nm)", "note": "A film that we count as having left this phase is 0.35 J/m² lower in r²SCAN+rVV10. Its faces have over 11 μC/cm² of uncancelled charge. Any faces with which it leaves its phase are passed over, so its faces needn't be those that it has at other thicknesses.", "r²SCAN+rVV10": 1.74, "r²SCAN": 1.74, "PBEsol": 1.59, "LDA": 1.57}, {"member": "polar orthorhombic (Pca2₁), (100) with 6 layers (1.6 nm)", "note": "A film that we count as having left this phase is 0.04 J/m² lower in r²SCAN+rVV10.", "r²SCAN+rVV10": 0.2, "r²SCAN": 0.2, "PBEsol": 0.18, "LDA": 0.18}, {"member": "polar orthorhombic (Pca2₁), (101) with 8 layers (1.5 nm)", "note": "A film that we count as having left this phase is 0.21 J/m² lower in r²SCAN+rVV10. Its faces have over 11 μC/cm² of uncancelled charge. Any faces with which it leaves its phase are passed over, so its faces needn't be those that it has at other thicknesses.", "r²SCAN+rVV10": 2.12, "r²SCAN": 2.13, "PBEsol": 1.96, "LDA": 1.95}, {"member": "polar orthorhombic (Pca2₁), (111) with 5 layers (1.5 nm)", "note": "Its faces have over 11 μC/cm² of uncancelled charge.", "r²SCAN+rVV10": 1.9, "r²SCAN": 1.91, "PBEsol": 1.73, "LDA": 1.74}], "agreement": {"margin": 0.05, "all methods": {"on_each_member's_sign": {"agree": 4, "disagree": 0, "too_close_to_tell": 1}, "on_each_pair's_order": {"agree": 10, "disagree": 0}}, "r²SCAN against r²SCAN+rVV10": {"on_each_member's_sign": {"agree": 4, "disagree": 0, "too_close_to_tell": 1}, "on_each_pair's_order": {"agree": 10, "disagree": 0}, "mean_difference": 0.004, "mean_absolute_difference_as_percent_of_the_mean_size": 0.3, "mean_absolute_difference_in_changes_between_members_as_percent_of_their_mean_size": 0.5}, "PBEsol against r²SCAN+rVV10": {"on_each_member's_sign": {"agree": 4, "disagree": 0, "too_close_to_tell": 1}, "on_each_pair's_order": {"agree": 10, "disagree": 0}, "mean_difference": -0.1, "mean_absolute_difference_as_percent_of_the_mean_size": 8.4, "mean_absolute_difference_in_changes_between_members_as_percent_of_their_mean_size": 8.1}, "LDA against r²SCAN+rVV10": {"on_each_member's_sign": {"agree": 4, "disagree": 0, "too_close_to_tell": 1}, "on_each_pair's_order": {"agree": 10, "disagree": 0}, "mean_difference": -0.104, "mean_absolute_difference_as_percent_of_the_mean_size": 8.7, "mean_absolute_difference_in_changes_between_members_as_percent_of_their_mean_size": 8.2}}}, {"quantity": "the polar shift in the film's middle, as a percentage of the crystal's", "methods_and_checks": ["Single points, in VASP unless another code is named, on r²SCAN+rVV10 structures that the learned potential PET-MAD searched, at 0 K with static nuclei. One-shot HSE06 is HSE06's energy and levels on r²SCAN+rVV10's orbitals, without self-consistency. It hasn't been checked against measurements. A search with twice the effort, from another seed, found a lower form, by over 0.02 J/m², in 0 of 40 bare films that keep their phase. The largest gain was 0.00 J/m², or 0% of their mean surface energy. The records give the forms so found, but a film with no such start may have missed as much."], "members": [{"member": "polar orthorhombic (Pca2₁), (001) with 6 layers (1.5 nm)", "note": "It has left its phase, as it was cut, and its middle fits the monoclinic (P2₁/c) crystal."}, {"member": "polar orthorhombic (Pca2₁), (010) with 6 layers (1.5 nm)", "note": "A film that we count as having left this phase is 0.40 J/m² lower in r²SCAN+rVV10. Any faces with which it leaves its phase are passed over, so its faces needn't be those that it has at other thicknesses.", "r²SCAN+rVV10": 104.0}, {"member": "polar orthorhombic (Pca2₁), (011) with 8 layers (1.4 nm)", "note": "A film that we count as having left this phase is 0.35 J/m² lower in r²SCAN+rVV10. Its faces have over 11 μC/cm² of uncancelled charge. Any faces with which it leaves its phase are passed over, so its faces needn't be those that it has at other thicknesses.", "r²SCAN+rVV10": 39.0}, {"member": "polar orthorhombic (Pca2₁), (100) with 6 layers (1.6 nm)", "note": "A film that we count as having left this phase is 0.04 J/m² lower in r²SCAN+rVV10.", "r²SCAN+rVV10": 84.0}, {"member": "polar orthorhombic (Pca2₁), (101) with 8 layers (1.5 nm)", "note": "A film that we count as having left this phase is 0.21 J/m² lower in r²SCAN+rVV10. Its faces have over 11 μC/cm² of uncancelled charge. Any faces with which it leaves its phase are passed over, so its faces needn't be those that it has at other thicknesses.", "r²SCAN+rVV10": 52.0}, {"member": "polar orthorhombic (Pca2₁), (110) with 8 layers (1.5 nm)", "r²SCAN+rVV10": 99.0}, {"member": "polar orthorhombic (Pca2₁), (111) with 5 layers (1.5 nm)", "note": "Its faces have over 11 μC/cm² of uncancelled charge.", "r²SCAN+rVV10": 75.0}]}]}